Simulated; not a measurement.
{"formula": "C17H17N3Zn", "space_group": "C2/c", "property": "band gap", "method": {"name": "HSE06, without phonons or spin–orbit coupling, but for the values that name the coupling", "program": "dft", "known_error": ""}, "notes": ["Coordinates of k are in the reciprocal axes of the conventional cell."], "structure": {"cell": {"a": 17.254, "b": 8.924, "c": 11.658, "beta": 128.33}, "sites": [["N", "4e", 0, 0.0274, 0.25], ["N", "8f", 0.0928, 0.192, 0.1812], ["H", "4e", 0, 0.5951, 0.25], ["H", "8f", 0.0878, 0.2642, 0.6782], ["H", "8f", 0.0962, 0.3841, 0.5162], ["H", "8f", 0.1352, 0.4749, 0.4267], ["H", "8f", 0.1298, 0.4019, 0.157], ["H", "8f", 0.1514, 0.1379, 0.6123], ["H", "8f", 0.1806, 0.295, 0.4992], ["H", "8f", 0.2277, 0.3094, 0.0812], ["H", "8f", 0.2375, 0.0297, 0.0576], ["Zn", "4e", 0, 0.2741, 0.25], ["C", "4e", 0, 0.7166, 0.25], ["C", "8f", 0.0479, 0.0485, 0.7116], ["C", "8f", 0.0494, 0.2048, 0.7104], ["C", "8f", 0.0991, 0.0435, 0.1717], ["C", "8f", 0.1142, 0.3653, 0.4419], ["C", "8f", 0.1379, 0.2825, 0.1489], ["C", "8f", 0.1499, 0.0183, 0.6256], ["C", "8f", 0.1922, 0.2303, 0.1059], ["C", "8f", 0.1976, 0.0767, 0.0934]], "relaxed_in": "r²SCAN+rVV10", "starting_structure": "a measured one from the Crystallography Open Database"}, "values": {"band_gap_eV": 2.65, "gap_type": "indirect, but nearly direct", "valence_top_at": "Γ", "conduction_bottom_at": "zone-boundary point k = (1, 0, 0)", "least_direct_gap_eV": 2.67, "least_direct_gap_at": "zone-boundary point k = (1, 0, 0)", "band_gap_with_spin_orbit_eV": 2.65}, "ground_state": {"method": "r²SCAN+rVV10", "program": "dft", "energy_above_hull_meV_per_atom": 199, "band_gap_eV": 1.85, "magnetic_order": "none"}, "notes_on_the_results": {"notes": ["Spin–orbit coupling doesn't change the gap in r²SCAN on this structure, and so is taken not to change HSE06's.", "The remaining notes are on the crystal's structure and ground state.", "Its volume ends 5% smaller than in the measured structure from which it began. The calculation leaves out thermal and zero-point expansion."]}, "run_times": {"this_property": ["HSE06 single point with band energies (76 atoms, 16 k-points, bands at 3 k-points): 56 s on 32 vCPUs (Intel Xeon).", "r²SCAN single point, 2 runs (76 atoms): 8 s (16 k-points) and 11 s (60 k-points) on 16 vCPUs (AMD EPYC).", "r²SCAN single point with band energies, 3 runs (76 atoms, 16 k-points): from 15 s (bands at 30 k-points) to 41 s (bands at 58 k-points) on 16 vCPUs, summing to 80 s.", "r²SCAN+SOC single point with band energies (76 atoms, 16 k-points, with a search for the band edges over many further k-points): 33 s on 16 vCPUs (AMD EPYC).", "Together these used 65 vCPU-minutes.", "Of these, the runs added for a study of the band edges with spin–orbit coupling (methods run: r²SCAN, r²SCAN+SOC) used 35 vCPU-minutes.", "A calculation may also rest on runs that weren't added for it."]}}